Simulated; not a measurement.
{"formula": "Y5Ga2Al", "space_group": "I4/mcm", "property": "orbital make-up of the electronic states", "method": {"name": "r²SCAN, with Löwdin's projections of the states", "program": "our DFT code", "known_error": "In our tests on 61 crystals, our DFT code and VASP agreed within 0.05 eV on a centre and 1 point on a share nine times in ten, but another choice of orbitals often changes a share by 10 to 60% of itself, and typically moves a centre by 0.1 eV, or by 0.3 for an early metal's d and 0.7 for a metal's p."}, "notes": ["Our DFT code projects the states on free atoms' orbitals, made orthogonal by Löwdin's method, and our own script averages over energy, so counts and shares are approximate.", "A shell's centre is the mean energy of the middle 80% of its filled states, over all its element's atoms, and its marks are the means around their 10% and 90% points. Its count includes its share of the bonds, so a formally empty shell has one too.", "Energies are from the Fermi level, and states are counted down to −17 eV. A shell may have gaps between its marks, so its centre is a mean and needn't be a level. Weight in a distant band can pull a mark far out, and the centre too.", "Densities of states are of both spins, and are converged to about 5%, except beside narrow peaks and in dips. Those at the Fermi level are averaged over about 0.1 eV, so beside a steep edge they take in its tail.", "The rest of the states lies in shells that aren't named, such as most elements' outer s, or in no orbital, as between the atoms. Most metals' empty p shells aren't projected on, so their neighbours' counts and shares take in part of that weight.", "The d shell of Y is wide enough to take in part of the neighbours' states, so its weight in the filled states and at the Fermi level can be too high."], "caution": "The crystal's structure or ground state is in some doubt; see the notes after the results.", "values": {"filled_shells": {"Y 4d": {"electrons_per_atom": 1.9, "centre_eV": -1.52, "lower_mark_eV": -4.7, "upper_mark_eV": -0.3}, "Ga 4s": {"electrons_per_atom": 1.1, "centre_eV": -6.35, "lower_mark_eV": -7.7, "upper_mark_eV": -3.9}, "Ga 4p": {"electrons_per_atom": 2.6, "centre_eV": -1.73, "lower_mark_eV": -4.3, "upper_mark_eV": -0.6}, "Al 3p": {"electrons_per_atom": 2.7, "centre_eV": -1.41, "lower_mark_eV": -2.9, "upper_mark_eV": -0.5}}, "states_at_the_fermi_level_per_eV_per_atom": 0.66, "mean_states_per_eV_per_atom_in_ranges_from_the_fermi_level": {"−1.5 to 0 eV": 0.89, "−0.3 to 0 eV": 0.46, "0 to 0.3 eV": 0.97, "0 to 1.5 eV": 0.96}, "shares_at_the_fermi_level_percent": {"Y 4d": 78, "Ga 4p": 10, "Al 3p": 3, "Ga 4s": 1, "the rest": 7}, "states_at_the_fermi_level_per_eV_per_atom_of_its_element": {"Y 4d": 0.82, "Ga 4s": 0.023, "Ga 4p": 0.27, "Al 3p": 0.17}}, "structure": {"cell": {"a": 7.705, "c": 14.249}, "sites": [["Y", "4c", 0, 0, 0], ["Y", "16l", 0.1697, 0.6697, 0.1449], ["Ga", "8h", 0.3783, 0.8783, 0], ["Al", "4a", 0, 0, 0.25]], "relaxed_in": "r²SCAN", "starting_structure": "a calculated one from the Alexandria database"}, "ground_state": {"method": "r²SCAN", "program": "our DFT code", "energy_above_hull_meV_per_atom": 0, "magnetic_order": "ferromagnetic", "kind_of_order_is_decided_in_this_method": false}, "notes_on_the_results": {"notes": ["Within 1.5 eV of the Fermi level the density of states, per eV and atom and averaged over about 0.1 eV, is highest (1.73) at +0.45 eV. It stays above half of that from +0.12 to +0.88 eV. Within 1.5 eV of the Fermi level it is lowest (0.29) at the upper end of that range.", "The remaining notes are on the crystal's structure and ground state.", "The magnetic order is undecided, since the lowest states are too close to rank with confidence. DFT often gives a metal weak moments that the real one lacks, so this one's may not be real."]}, "run_times": {"this_property": ["Our DFT code, r²SCAN single point with density of states, 2 runs (16 atoms, 6×6×6 k-mesh, 10×10×10 k-mesh for the density of states, spin-polarised): 92 s to 2.0 min each on 16 vCPUs (AMD EPYC)."]}}